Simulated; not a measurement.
{"formula": "Ba2CeMnS5", "space_group": "Cmc2_1", "property": "magnetic ground state among collinear orders", "method": {"name": "r²SCAN+rVV10", "program": "dft", "known_error": "On insulators without a U in our tests, it told rightly whether a magnet has a net moment or is an antiferromagnet in 124 of 135, missed measured ordered moments by 0.4 μB on average, and gave an order to 9 of 22 that really have none. Its competing phases and elements may have used any of our builds. Put on one zero, their energies agreed within 0.13 meV per atom in nine of ten, but about one magnetic run in fifty ended in another state."}, "notes": ["The moments are spins alone, and a site's is that within a sphere whose radius is about 0.4 of its atom's shortest bond.", "A label such as S5 counts that element's sites, in the structure's order.", "r²SCAN leaves the 4f electron of trivalent Ce at the Fermi level, which can make an insulator a metal. A partly filled 4f shell has several states in r²SCAN, and a calculation can end in one that is up to 0.1 eV per atom above the lowest.", "Without a U, the gap in r²SCAN+rVV10 of a compound with moments on an open d shell can be several times too narrow."], "caution": "Some of these results are doubtful; see the notes after them.", "values": {"magnetic_order": "antiferromagnetic", "kind_of_order_is_decided_in_this_method": true, "net_moment_μB_per_formula_unit": 0.0, "site_moments_μB": {"Mn": [4.0, -4.0], "S5": [0.04, -0.04]}, "list_of_orders": [{"order": "the ground state's order (spins opposed in all of the Mn–Mn pairs at 4.21 Å, all at 6.63 Å and half at 9.11 Å)", "energy_meV_per_magnetic_atom": -24}, {"order": "spins opposed in all of the Mn–Mn pairs at 4.21 Å, half at 6.63 Å and half at 9.11 Å", "energy_meV_per_magnetic_atom": -24}, {"order": "spins opposed in all of the Mn–Mn pairs at 4.21 Å, none at 6.63 Å and half at 9.11 Å", "energy_meV_per_magnetic_atom": -24}, {"order": "parallel spins", "energy_meV_per_magnetic_atom": 0}]}, "structure": {"cell": {"a": 4.199, "b": 17.724, "c": 12.721}, "sites": [["Ba", "4a", 0, 0.1096, 0], ["Ba", "4a", 0, 0.1249, 0.366], ["Ce", "4a", 0, 0.2037, 0.667], ["Mn", "4a", 0, 0.447, 0.2472], ["S", "4a", 0, 0.049, 0.6552], ["S", "4a", 0, 0.2916, 0.0274], ["S", "4a", 0, 0.313, 0.3101], ["S", "4a", 0, 0.3523, 0.6807], ["S", "4a", 0, 0.4971, 0.912]], "relaxed_in": "r²SCAN+rVV10", "starting_structure": "a calculated one from the Alexandria database"}, "ground_state": {"method": "r²SCAN+rVV10", "program": "dft", "energy_above_hull_meV_per_atom": 22}, "notes_on_the_results": {"notes": ["By their coarse meshes of k-points, the list's energies can be several meV off.", "Spins are opposed in all of the Mn–Mn pairs at 4.20 Å. The spins form alternating (112) layers, 3.4 Å apart.", "This is the lowest state found from nine collinear starts. The list's distances and energies, per Mn, are from rougher runs with fewer k-points, on the structure relaxed from parallel spins. With the two compared states relaxed and with the full k-points, this state lies 26 meV per Mn below parallel spins. The list leaves out further states, from +1.1 up.", "Its Ce comes out tetravalent, with no moment, which is doubtful in a compound without N, O, F or Cl: in our tests Ce was trivalent in all 30 such compounds that had a gap and a measured structure, though most of their formulas ask for that. So the real crystal, if it exists, may have moments on Ce, and then a narrower gap or none, whatever the method's usual error."]}}